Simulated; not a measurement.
{"material": "amorphous HfO₂ on monolayer WSe₂", "family": "amorphous insulators on monolayer channels", "design": {"channel": "WSe2", "host": "Hf", "guest": "Hf", "share": 0.4, "nitrogen": 0}, "what": "one periodic stack of amorphous HfO₂ and monolayer WSe₂, with two interfaces", "formula": "Hf39W12H8O82Se24", "method": "A stack is periodic, with one perfect trigonal prismatic sheet of 12 formula units between the two faces of a film of the insulator. The film was melted and quenched alone by the learned potential PET-MAD, with every mass set to 25 u, and four hydrogens on each face, which extra anions balance (two H₂O in an oxide). Restraints kept it within 21 Å, the anions apart, and each hydrogen on an anion near its face. That potential, with D3's dispersion, laid the sheet on the film and set the stack's height. Then r²SCAN+rVV10 relaxed its atoms for up to about eight steps at Γ, and r²SCAN at one other k-point lined up the sheet and the film's middle by the potentials at their atoms. The insulator's edges are medians over 6 cells of the glass alone, which PET-MAD quenched and r²SCAN relaxed. They are from PBE0 with 1/ε∞ of exact exchange, in one snapshot of PET-MAD's zero-point and 300 K vibrations. The sheet is cut from the 2H crystal, as r²SCAN+rVV10 relaxes that. Its edges are the free sheet's in HSE06, each moved as spin–orbit coupling moves r²SCAN's. The code is our DFT code, but for the crystal, the spin–orbit shifts and the glass's ε∞, which are VASP's.", "check_against_measurements": {"summary": "This method failed its check, against 20 barriers for holes by photoemission on MoS₂ and WS₂ of one or more layers. A change of insulator was 1.31 eV off (root mean square), where 0.5 was allowed and predicting no change gives 1.28. The values were 1.0 eV off, and the worst, one each of TiO₂ and ZnO, 2.5 eV. Three changes of channel on silica were 0.95 eV off, against 0.57. Six conduction edges by internal photoemission were from 0.4 eV too low to 1.4 eV too high. These figures are from before hydrogen was tethered to the anions in the melt. The channel's gap, which the barrier for electrons subtracts, is unchecked, as are the density, the permittivity and the bonds.", "properties": {}}, "caveats": ["The barriers rest on the dipoles of the film's faces, which the potential and the assumed amount of hydrogen set, and the standard errors leave that out. The potential feels no long-range field, and nothing keeps a film unpolarised. So a stack's barriers are for the film's middle, between faces whose own can differ by 2 eV. An insulator that is grown on a sheet may meet it quite differently, and its screening of the sheet's gap isn't included.", "A stack has a gap if r²SCAN gives it over 0.3 eV at its one k-point. The others are averaged in, and the mean is unsound if they are the majority.", "By our own rule, a cell is partly crystallised if its cations' strongest Bragg peak is over half a perfect crystal's. Glassy ones have 0.15 to 0.4 of it, and some lie between.", "The hybrid's gaps of these glasses can miss those of real films by about 2 eV either way. Silica's is 9.9 eV against a measured 8.9 (Afanas'ev and Stesmans, 2000).", "The quick quench leaves defects in some films, such as molecules of water, or silicon with under four anions."], "this_stack": {"electron_barrier_ev": 1.477, "hole_barrier_ev": 2.993, "r2scan_gap_at_one_k_point_ev": 2.224}, "mean_of_all_stacks": {"electron_barrier_ev": 1.555, "hole_barrier_ev": 2.914, "percent_with_a_gap": 100.0}, "partly_crystallised": false, "strongest_bragg_peak_of_the_cations": 0.355, "closest_pair_across_without_hydrogen": {"atoms": "Se–O", "angstrom": 2.95}, "hydrogens_on_no_anion": 0, "quench_ps": 14.4, "structure_from_learned_potential": {"lattice_angstrom": [[11.424, 0.0, 0.0], [-5.712, 9.894, 0.0], [0.0, 0.0, 23.068]], "sites_fractional": [["W", 0.1712, 0.672, 0.0631], ["Se", 0.8382, 0.3363, 0.9902], ["Se", 0.8381, 0.3376, 0.1349], ["W", 0.3404, 0.004, 0.0635], ["Se", 0.0054, 0.6705, 0.9903], ["Se", 0.0032, 0.6702, 0.1347], ["W", 0.1724, 0.1718, 0.0628], ["Se", 0.8391, 0.8379, 0.9903], ["Se", 0.8386, 0.8381, 0.1334], ["W", 0.3396, 0.5053, 0.0635], ["Se", 0.0059, 0.1709, 0.9906], ["Se", 0.005, 0.1705, 0.1347], ["W", 0.5057, 0.8375, 0.0631], ["Se", 0.1725, 0.5056, 0.9925], ["Se", 0.1697, 0.5031, 0.1341], ["W", 0.5038, 0.3363, 0.0621], ["Se", 0.1752, 0.0048, 0.9918], ["Se", 0.1716, 0.0041, 0.1348], ["W", 0.6718, 0.6711, 0.0618], ["Se", 0.3377, 0.3396, 0.9912], ["Se", 0.3386, 0.338, 0.135], ["W", 0.8387, 0.0048, 0.0622], ["Se", 0.5045, 0.6707, 0.9904], ["Se", 0.5074, 0.6714, 0.1348], ["W", 0.6721, 0.1703, 0.0629], ["Se", 0.3391, 0.8374, 0.9911], ["Se", 0.3388, 0.8367, 0.1355], ["W", 0.8383, 0.5034, 0.062], ["Se", 0.5059, 0.1697, 0.9909], ["Se", 0.5058, 0.1716, 0.1352], ["W", 0.0053, 0.8369, 0.0625], ["Se", 0.6708, 0.503, 0.9897], ["Se", 0.6707, 0.5029, 0.133], ["W", 0.0031, 0.3359, 0.0626], ["Se", 0.6715, 0.0039, 0.9904], ["Se", 0.6726, 0.0039, 0.135], ["O", 0.064, 0.1476, 0.6485], ["O", 0.6845, 0.424, 0.8204], ["O", 0.5664, 0.9662, 0.5184], ["O", 0.0713, 0.0856, 0.5423], ["O", 0.3559, 0.3548, 0.286], ["O", 0.1962, 0.59, 0.3397], ["O", 0.288, 0.3085, 0.5078], ["Hf", 0.656, 0.9977, 0.5972], ["Hf", 0.1505, 0.7136, 0.7619], ["O", 0.1926, 0.8374, 0.8275], ["O", 0.5497, 0.6074, 0.5145], ["O", 0.4095, 0.336, 0.7465], ["O", 0.8221, 0.6694, 0.5211], ["O", 0.9781, 0.2612, 0.5366], ["Hf", 0.2518, 0.9048, 0.6255], ["O", 0.0826, 0.3919, 0.6285], ["Hf", 0.0492, 0.3562, 0.7927], ["Hf", 0.9393, 0.9671, 0.7941], ["O", 0.3782, 0.447, 0.3882], ["O", 0.1026, 0.3516, 0.8711], ["O", 0.2949, 0.5143, 0.5558], ["Hf", 0.4848, 0.339, 0.8274], ["O", 0.7608, 0.0353, 0.3352], ["O", 0.0186, 0.5122, 0.5474], ["Hf", 0.401, 0.0413, 0.3741], ["O", 0.2996, 0.1492, 0.3975], ["O", 0.4185, 0.6965, 0.4495], ["O", 0.0049, 0.0981, 0.4154], ["O", 0.2043, 0.8888, 0.3555], ["Hf", 0.2994, 0.1344, 0.4981], ["Hf", 0.1844, 0.5887, 0.6017], ["Hf", 0.5347, 0.3769, 0.6737], ["O", 0.9061, 0.4468, 0.6791], ["Hf", 0.7674, 0.4332, 0.3896], ["Hf", 0.3401, 0.4973, 0.4667], ["Hf", 0.2525, 0.4482, 0.3182], ["O", 0.8383, 0.7603, 0.641], ["O", 0.6688, 0.5102, 0.44], ["O", 0.4404, 0.1609, 0.3002], ["Hf", 0.8999, 0.0686, 0.4944], ["O", 0.3127, 0.8833, 0.7162], ["Hf", 0.9149, 0.6297, 0.6473], ["Hf", 0.8109, 0.704, 0.3214], ["O", 0.1493, 0.0653, 0.7756], ["O", 0.0227, 0.5198, 0.7947], ["O", 0.5861, 0.9905, 0.7467], ["Hf", 0.3906, 0.5301, 0.7594], ["Hf", 0.9801, 0.9547, 0.6139], ["O", 0.4021, 0.0313, 0.4643], ["O", 0.8383, 0.2742, 0.774], ["O", 0.7659, 0.3645, 0.4799], ["O", 0.5565, 0.7391, 0.7522], ["O", 0.8988, 0.3583, 0.3791], ["O", 0.916, 0.6055, 0.3346], ["O", 0.387, 0.1585, 0.672], ["O", 0.6512, 0.463, 0.3295], ["Hf", 0.6151, 0.1623, 0.483], ["O", 0.0746, 0.2864, 0.3142], ["O", 0.4558, 0.4969, 0.8322], ["O", 0.3178, 0.3362, 0.6369], ["O", 0.7253, 0.5397, 0.7024], ["O", 0.9597, 0.6667, 0.7365], ["O", 0.3004, 0.0449, 0.5687], ["O", 0.9617, 0.8924, 0.3185], ["Hf", 0.3814, 0.8342, 0.4815], ["O", 0.8025, 0.7551, 0.7898], ["Hf", 0.8202, 0.4478, 0.7578], ["O", 0.1325, 0.9734, 0.6675], ["Hf", 0.4555, 0.3374, 0.347], ["O", 0.5171, 0.5527, 0.6876], ["Hf", 0.7169, 0.7107, 0.4596], ["O", 0.5208, 0.7885, 0.299], ["Hf", 0.9182, 0.1925, 0.3658], ["O", 0.922, 0.7879, 0.423], ["O", 0.6728, 0.7171, 0.3729], ["O", 0.7921, 0.1455, 0.6575], ["O", 0.7933, 0.4627, 0.5929], ["Hf", 0.708, 0.7242, 0.7083], ["O", 0.8191, 0.9734, 0.5722], ["O", 0.8226, 0.1732, 0.4517], ["Hf", 0.6182, 0.8677, 0.3691], ["O", 0.7427, 0.899, 0.4549], ["O", 0.488, 0.9298, 0.3955], ["O", 0.4214, 0.1216, 0.7959], ["Hf", 0.88, 0.3339, 0.6083], ["O", 0.1894, 0.7519, 0.452], ["Hf", 0.0788, 0.9738, 0.3873], ["O", 0.5947, 0.793, 0.6352], ["Hf", 0.2415, 0.0291, 0.8406], ["O", 0.9762, 0.154, 0.7768], ["O", 0.0489, 0.8067, 0.5812], ["O", 0.3218, 0.5575, 0.2455], ["O", 0.5895, 0.2283, 0.3954], ["Hf", 0.1045, 0.6759, 0.3715], ["Hf", 0.9673, 0.3953, 0.4717], ["Hf", 0.0215, 0.7508, 0.493], ["O", 0.1484, 0.4351, 0.4454], ["O", 0.5638, 0.4675, 0.5961], ["Hf", 0.4879, 0.0913, 0.7218], ["O", 0.2033, 0.3755, 0.7456], ["O", 0.0312, 0.9567, 0.8698], ["O", 0.3481, 0.2047, 0.8822], ["O", 0.5163, 0.262, 0.5121], ["Hf", 0.1587, 0.2877, 0.5807], ["O", 0.8385, 0.936, 0.7142], ["O", 0.1262, 0.6914, 0.6567], ["O", 0.7387, 0.6814, 0.2435], ["O", 0.3019, 0.6595, 0.7622], ["Hf", 0.6707, 0.4576, 0.5269], ["Hf", 0.477, 0.5899, 0.6013], ["Hf", 0.4504, 0.8024, 0.7039], ["O", 0.7102, 0.1891, 0.5639], ["O", 0.2886, 0.7805, 0.5623], ["O", 0.7707, 0.9745, 0.8234], ["Hf", 0.7884, 0.0924, 0.7411], ["O", 0.3473, 0.632, 0.6534], ["O", 0.9608, 0.5708, 0.439], ["O", 0.4848, 0.9654, 0.6418], ["Hf", 0.224, 0.1805, 0.6987], ["O", 0.6349, 0.2849, 0.7116], ["O", 0.1332, 0.9509, 0.4704], ["H", 0.4839, 0.7116, 0.2732], ["H", 0.3813, 0.1388, 0.2672], ["H", 0.2925, 0.623, 0.2434], ["H", 0.6668, 0.5938, 0.2321], ["H", 0.6868, 0.8894, 0.8255], ["H", 0.1312, 0.4174, 0.9018], ["H", 0.9873, 0.9146, 0.9059], ["H", 0.7997, 0.68, 0.8102]]}, "structure_after_r2scan": {"lattice_angstrom": [[11.424, 0.0, 0.0], [-5.712, 9.894, 0.0], [0.0, 0.0, 23.068]], "sites_fractional": [["W", 0.1818, 0.6888, 0.0582], ["Se", 0.8485, 0.3525, 0.9855], ["Se", 0.8501, 0.3541, 0.1311], ["W", 0.3516, 0.0203, 0.0591], ["Se", 0.0151, 0.6867, 0.9853], ["Se", 0.0148, 0.6864, 0.1311], ["W", 0.1833, 0.1887, 0.0585], ["Se", 0.8479, 0.8529, 0.9866], ["Se", 0.8494, 0.8537, 0.1309], ["W", 0.3504, 0.521, 0.0593], ["Se", 0.0162, 0.1861, 0.9854], ["Se", 0.0164, 0.1872, 0.1313], ["W", 0.5162, 0.853, 0.0592], ["Se", 0.1829, 0.5213, 0.9873], ["Se", 0.1801, 0.5199, 0.1295], ["W", 0.514, 0.3522, 0.0583], ["Se", 0.1851, 0.0201, 0.9875], ["Se", 0.183, 0.0206, 0.1307], ["W", 0.682, 0.6865, 0.0587], ["Se", 0.349, 0.356, 0.9863], ["Se", 0.3491, 0.354, 0.1318], ["W", 0.8505, 0.021, 0.0586], ["Se", 0.5157, 0.6869, 0.9863], ["Se", 0.5166, 0.6867, 0.1319], ["W", 0.6834, 0.1873, 0.0591], ["Se", 0.3509, 0.8543, 0.9862], ["Se", 0.3491, 0.8527, 0.1315], ["W", 0.8496, 0.5196, 0.0579], ["Se", 0.5179, 0.1867, 0.9867], ["Se", 0.5165, 0.1876, 0.1316], ["W", 0.0153, 0.8525, 0.0585], ["Se", 0.6814, 0.5193, 0.9858], ["Se", 0.6818, 0.5181, 0.1299], ["W", 0.0142, 0.3514, 0.058], ["Se", 0.6826, 0.0202, 0.9866], ["Se", 0.6837, 0.0203, 0.1314], ["O", 0.0688, 0.1555, 0.6499], ["O", 0.6872, 0.4095, 0.8231], ["O", 0.5603, 0.9592, 0.5212], ["O", 0.06, 0.0791, 0.5445], ["O", 0.3385, 0.3405, 0.2871], ["O", 0.1798, 0.5783, 0.3402], ["O", 0.281, 0.3023, 0.5086], ["Hf", 0.6502, 0.9986, 0.6009], ["Hf", 0.1552, 0.7124, 0.7646], ["O", 0.2013, 0.8378, 0.8298], ["O", 0.5368, 0.582, 0.5174], ["O", 0.4211, 0.3447, 0.7488], ["O", 0.8167, 0.6571, 0.5245], ["O", 0.9679, 0.2577, 0.5378], ["Hf", 0.2475, 0.9036, 0.6277], ["O", 0.0781, 0.3942, 0.6291], ["Hf", 0.0631, 0.3617, 0.788], ["Hf", 0.9507, 0.9718, 0.7909], ["O", 0.3677, 0.4377, 0.388], ["O", 0.1534, 0.384, 0.8607], ["O", 0.2772, 0.5029, 0.553], ["Hf", 0.4908, 0.3343, 0.8307], ["O", 0.7427, 0.013, 0.3407], ["O", 0.0211, 0.5193, 0.5454], ["Hf", 0.3931, 0.0342, 0.3757], ["O", 0.2947, 0.1433, 0.4002], ["O", 0.4232, 0.6936, 0.45], ["O", 0.9929, 0.0858, 0.4178], ["O", 0.1947, 0.8821, 0.3579], ["Hf", 0.2943, 0.1279, 0.4997], ["Hf", 0.1848, 0.591, 0.6021], ["Hf", 0.5531, 0.382, 0.6799], ["O", 0.9082, 0.4484, 0.6818], ["Hf", 0.7579, 0.4224, 0.3901], ["Hf", 0.3339, 0.4892, 0.4662], ["Hf", 0.2356, 0.4335, 0.3199], ["O", 0.8342, 0.7567, 0.6417], ["O", 0.6647, 0.5011, 0.4418], ["O", 0.4296, 0.1509, 0.3013], ["Hf", 0.8875, 0.0573, 0.4966], ["O", 0.3126, 0.8818, 0.7192], ["Hf", 0.9157, 0.6296, 0.6502], ["Hf", 0.7916, 0.6868, 0.3209], ["O", 0.1608, 0.0757, 0.7767], ["O", 0.0274, 0.5182, 0.7967], ["O", 0.5883, 0.993, 0.7476], ["Hf", 0.401, 0.5284, 0.7645], ["Hf", 0.9739, 0.9565, 0.6201], ["O", 0.3949, 0.0222, 0.4666], ["O", 0.8489, 0.2758, 0.7747], ["O", 0.761, 0.3566, 0.4814], ["O", 0.5529, 0.7337, 0.7585], ["O", 0.8864, 0.344, 0.3809], ["O", 0.9031, 0.5945, 0.3354], ["O", 0.392, 0.1701, 0.6748], ["O", 0.6394, 0.4547, 0.3309], ["Hf", 0.6099, 0.1534, 0.4842], ["O", 0.0585, 0.271, 0.317], ["O", 0.4673, 0.4954, 0.8364], ["O", 0.3143, 0.3497, 0.6331], ["O", 0.733, 0.5429, 0.7074], ["O", 0.9664, 0.6705, 0.7404], ["O", 0.2949, 0.0466, 0.5724], ["O", 0.9468, 0.8744, 0.3237], ["Hf", 0.3758, 0.8283, 0.4818], ["O", 0.8099, 0.7633, 0.7855], ["Hf", 0.8281, 0.4467, 0.7618], ["O", 0.1317, 0.976, 0.67], ["Hf", 0.442, 0.3266, 0.3469], ["O", 0.5209, 0.5559, 0.6874], ["Hf", 0.7124, 0.6986, 0.4634], ["O", 0.4983, 0.7582, 0.3069], ["Hf", 0.9007, 0.1741, 0.3679], ["O", 0.9161, 0.779, 0.4292], ["O", 0.6652, 0.7036, 0.3775], ["O", 0.7923, 0.1493, 0.6587], ["O", 0.7943, 0.4609, 0.5961], ["Hf", 0.7057, 0.7365, 0.7062], ["O", 0.8114, 0.9714, 0.5754], ["O", 0.8112, 0.1615, 0.4538], ["Hf", 0.5981, 0.8444, 0.3747], ["O", 0.7325, 0.8848, 0.4598], ["O", 0.4762, 0.9202, 0.3976], ["O", 0.4228, 0.122, 0.7964], ["Hf", 0.8751, 0.3325, 0.6107], ["O", 0.1837, 0.7409, 0.4517], ["Hf", 0.0661, 0.9592, 0.3909], ["O", 0.6161, 0.8308, 0.6537], ["Hf", 0.245, 0.0281, 0.8429], ["O", 0.9832, 0.1581, 0.7768], ["O", 0.0444, 0.8013, 0.5847], ["O", 0.3053, 0.5428, 0.247], ["O", 0.5829, 0.2177, 0.3965], ["Hf", 0.0932, 0.6687, 0.3714], ["Hf", 0.9628, 0.3916, 0.4715], ["Hf", 0.0191, 0.7393, 0.4974], ["O", 0.1422, 0.4262, 0.4442], ["O", 0.5604, 0.4442, 0.5994], ["Hf", 0.4865, 0.0899, 0.7219], ["O", 0.2139, 0.3697, 0.7402], ["O", 0.0329, 0.9499, 0.8669], ["O", 0.3543, 0.2009, 0.8852], ["O", 0.5099, 0.2541, 0.511], ["Hf", 0.1437, 0.2817, 0.5789], ["O", 0.8571, 0.9492, 0.7089], ["O", 0.1267, 0.6894, 0.6593], ["O", 0.7207, 0.6802, 0.2442], ["O", 0.2969, 0.646, 0.7594], ["Hf", 0.6672, 0.446, 0.5286], ["Hf", 0.4461, 0.5391, 0.6016], ["Hf", 0.4526, 0.8021, 0.7068], ["O", 0.7026, 0.1892, 0.5659], ["O", 0.2796, 0.781, 0.5615], ["O", 0.7778, 0.9736, 0.8194], ["Hf", 0.7914, 0.0938, 0.7416], ["O", 0.3633, 0.6466, 0.6453], ["O", 0.9532, 0.5615, 0.4384], ["O", 0.4761, 0.9678, 0.6429], ["Hf", 0.2302, 0.1945, 0.7008], ["O", 0.6433, 0.281, 0.7137], ["O", 0.1283, 0.9411, 0.474], ["H", 0.4487, 0.6885, 0.2778], ["H", 0.3741, 0.1289, 0.267], ["H", 0.2627, 0.5965, 0.241], ["H", 0.6364, 0.606, 0.2307], ["H", 0.6949, 0.8889, 0.8257], ["H", 0.1609, 0.4357, 0.8951], ["H", 0.9833, 0.8892, 0.8984], ["H", 0.8462, 0.7033, 0.7862]]}, "definitions": "The barrier for holes is the channel's valence edge less the insulator's, and that for electrons is the insulator's conduction edge less the channel's. By our own rule, the glass's valence edge passes over one filled level for every 20 anions, which in oxides usually puts it 0.2 to 0.7 eV under the highest, and with nitrogen can put it further. Its conduction edge passes over up to as many empty levels that are spread over fewer than ten atoms.", "run_times": ["r²SCAN and HSE06 on the channel in our DFT code, 2 runs (3 to 12 atoms): 24 to 45 s each on 16 vCPUs (AMD EPYC, Intel Xeon).", "melt, quench and vibrations of the glass with PET-MAD, 6 runs (99 atoms): 858 to 1,550 s each on 4 vCPUs (AMD EPYC, Intel Xeon).", "r²SCAN relaxation of the glass in our DFT code, 6 runs (99 atoms): 121 to 575 s each on 16 vCPUs (AMD EPYC, Intel Xeon).", "levels of the glass in our DFT code, once with HSE06 and twice with dielectric-dependent PBE0, 6 runs (99 atoms): 457 to 883 s each on 16 vCPUs (AMD EPYC, Intel Xeon).", "melt and quench of the film with PET-MAD, 16 runs (129 atoms): 1,407 to 2,046 s each on 4 vCPUs (AMD EPYC, Intel Xeon).", "relaxation of the sheet on the film with PET-MAD and D3, 16 runs (165 atoms): 352 to 694 s each on 4 vCPUs (AMD EPYC, Intel Xeon).", "r²SCAN+rVV10 relaxation of the stack in our DFT code, 16 runs (165 atoms): 98 to 439 s each on 16 vCPUs (AMD EPYC, Intel Xeon)."]}